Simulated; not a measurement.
{"formula": "Ga4Sb3As", "space_group": "P-43m", "property": "band gap", "method": {"name": "HSE06, without phonons or spin–orbit coupling, but for the values that name the coupling", "program": "dft"}, "notes": ["The change that spin–orbit coupling makes to the gap is from HSE06 made self-consistent with it.", "The gap with the coupling is the one to compare with measurement.", "In our tests on 16 gaps under 4 eV, HSE06 with the coupling was 0.2 eV narrower than measured on average, and it can be 1 eV narrower in an ionic crystal."], "values": {"band_gap_eV": 0.47, "gap_type": "indirect", "valence_top_at": "Γ", "conduction_bottom_at": "R", "least_direct_gap_eV": 0.71, "least_direct_gap_at": "Γ", "band_gap_with_spin_orbit_eV": 0.25, "least_direct_gap_with_spin_orbit_eV": 0.49}, "measured": ["Measured on GaAs0.25Sb0.75 (alloy, F-43m): band gap 0.68 eV (polycrystal, 300 K, optical)."], "structure": {"cell": {"a": 5.993}, "sites": [["Ga", "4e", 0.241, 0.241, 0.241], ["Sb", "3c", 0, 0.5, 0.5], ["As", "1a", 0, 0, 0]], "relaxed_in": "r²SCAN+rVV10", "starting_structure": "an ordered model of a disordered alloy, made by putting other elements into a structure from the Materials Project or the Crystallography Open Database and relaxing it with the learned potential PET-OMat"}, "ground_state": {"method": "r²SCAN+rVV10", "program": "dft", "energy_above_hull_meV_per_atom": 24, "band_gap_eV": 0.12, "band_gap_with_spin_orbit_eV": 0.0, "magnetic_order": "none"}, "notes_on_the_results": {"on_the_method": {"known_error": "In our tests on 27 semiconductors to which it gave under 1 eV, HSE06 missed the measured gap by 0.2 eV on average."}}, "run_times": {"this_property": ["HSE06 single point with band energies, 2 runs (8 atoms, 5×5×5 k-mesh): 42 s (bands at 2 k-points) and 42 s (bands at 3 k-points) on 16 vCPUs (AMD EPYC).", "HSE06+SOC single point with band energies, 2 runs (8 atoms, 5×5×5 k-mesh): 2.7 min (bands at 1 k-point) and 3.2 min (bands at 3 k-points) on 32 vCPUs (AMD EPYC).", "Together these used 3.5 vCPU-hours."]}}